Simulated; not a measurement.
{"formula": "Mg2Si", "space_group": "Fm-3m", "property": "the optical frequencies, with the atoms that move in each", "method": {"name": "lattice dynamics at Γ, starting from the crystal as relaxed in MS2", "program": "VASP 6.6.1", "run_in": "MS2", "as_run": ["VASP calculated the vibrations at Γ from displacements in MS2, for the relaxed crystal."], "in_general": "The harmonic frequencies at the zone centre of the primitive cell are calculated in the ground state's own method and magnetic order, for a metal or an insulator. They leave out the longitudinal shift, anharmonicity and the rest of the zone, so they can't show that a crystal is stable. Against 15 or more crystals' measurements, r²SCAN's and HSE06's highest frequency was typically 2 or 3% off, more if soft. Our DFT code gives the force constants, or VASP the forces on displaced atoms, from which our own scripts take them. The scripts impose the crystal's symmetry and the acoustic sum rule, and find the modes."}, "notes": ["VASP calculated the vibrations at Γ from displacements in MS2, for the relaxed crystal."], "structure": {"cell": {"a": 6.312}, "sites": [["Mg", "8c", 0.25, 0.25, 0.25], ["Si", "4a", 0, 0, 0]], "relaxed_in": "MS2", "starting_structure": "a measured one from the Crystallography Open Database"}, "values": {"lowest_optical_vibration_at_Γ_in_cm⁻¹": 265, "highest_vibration_at_Γ_without_the_longitudinal_shift_in_cm⁻¹": 284}, "notes_on_the_results": {"notes": ["Optical vibrations at Γ in cm⁻¹, each with the element that has the largest share of its kinetic energy: 265 (×3, 100% Mg), 284 (×3, 63% Si). In a polar crystal these are the transverse frequencies.", "Each element's frequency in cm⁻¹, if one of its atoms moved in every primitive cell, all in step, with the other atoms held, as a root mean square over sites and directions: Mg 223 and Si 226. The root mean square of all the frequencies at Γ, with the three acoustic ones as zero, is 224 cm⁻¹."]}, "run_times": {"this_calculation": ["VASP, MS2 forces in one displaced cell for Γ phonons, 2 runs (3 atoms, 6×6×6 k-mesh): 18 to 27 s each on 16 vCPUs (AMD EPYC)."]}}